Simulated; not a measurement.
{"formula": "NaSr2WO6", "space_group": "P2_1/c", "property": "magnetic ground state among collinear orders", "method": {"name": "r²SCAN", "program": "dft", "known_error": "On oxides and halides that come out as metals without a U in our tests, it told rightly whether a magnet has a net moment or is an antiferromagnet in 25 of 44, and gave moments to 32 of 38 that have no magnetic order. Its competing phases and elements may have used any of our builds. Put on one zero, their energies agreed within 0.13 meV per atom in nine of ten, but about one magnetic run in fifty ended in another state."}, "notes": ["The moments are spins alone, and a site's is that within a sphere whose radius is about 0.4 of its atom's shortest bond.", "A label such as O1 counts that element's sites, in the structure's order.", "The values with spin–orbit coupling rest on a further run, with no atom moved and the spins started along c. All the others leave it out.", "Without a U, r²SCAN can turn an insulating oxide or halide with moments into a metal.", "r²SCAN can give a metal moments that are too large, or that the real one lacks, and can choose the wrong order."], "caution": "Some of these results are doubtful; see the notes after them.", "structure": {"cell": {"a": 5.73, "b": 5.989, "c": 9.822, "beta": 124.43}, "sites": [["Na", "2a", 0, 0, 0], ["Sr", "4e", 0.2272, 0.0583, 0.7444], ["W", "2d", 0.5, 0, 0.5], ["O", "4e", 0.1898, 0.1781, 0.4594], ["O", "4e", 0.2716, 0.7354, 0.4468], ["O", "4e", 0.3675, 0.0329, 0.2735]], "relaxed_in": "r²SCAN", "starting_structure": "a calculated one from the Alexandria database"}, "values": {"magnetic_order": "ferromagnetic", "kind_of_order_is_decided_in_this_method": false, "net_moment_μB_per_formula_unit": 1.0, "magnetisation_T": 0.084, "site_moments_μB": {"W": -0.04, "O1": 0.05, "O2": 0.24, "O3": 0.2}, "spin_polarisation_at_fermi_level_percent": -100, "whole_band_gap_of_the_insulating_spin_eV": 4.13, "with_spin_orbit": {"sizes_of_spin_moments_μB": {"O": {"from": 0.05, "to": 0.24}}, "net_spin_moment_μB_per_formula_unit": 1.0}, "without_it_on_the_same_k_points": {"sizes_of_spin_moments_μB": {"O": {"from": 0.05, "to": 0.24}}, "net_spin_moment_μB_per_formula_unit": 1.0}, "list_of_orders": [{"order": "parallel spins", "energy_meV_per_magnetic_atom": 0}, {"order": "spins opposed in all of the O2–O3 pairs at 3.26 Å, none at 3.34 Å and none of the O2–O2 pairs at 3.58 Å", "energy_meV_per_magnetic_atom": 1.1}, {"order": "spins opposed in all of the O2–O3 pairs at 3.26 Å, all at 3.34 Å and none of the O2–O2 pairs at 3.58 Å", "energy_meV_per_magnetic_atom": 2.2}]}, "ground_state": {"method": "r²SCAN", "program": "dft", "energy_above_hull_meV_per_atom": 81}, "notes_on_the_results": {"notes": ["By their coarse meshes of k-points, the list's energies can be several meV off.", "The polarisation is averaged over about 0.1 eV, and is negative since it favours the minority spin.", "The magnetic order is undecided, since the lowest states are too close to rank with confidence. One of them has opposed spins and no net moment, and the values are for another.", "This is the lowest state found from 53 collinear starts. The list's distances and energies, per magnetic atom, are from rougher runs with fewer k-points, on the structure relaxed from parallel spins. With the full k-points, and relaxed only where that promised a gain, the best other state lies 1.1 meV per magnetic atom higher. The list leaves out further states, from +2.4 up. The atoms that count as magnetic here are 2/3 of the O.", "It is a half-metal, with its gap in the majority spin."]}}